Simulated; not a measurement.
{"material": "amorphous SiO₂/largely crystalline HfO₂ with an oxide layer of 75% Sm and 25% Ta", "family": "dipole layers between amorphous silica and largely crystalline hafnia", "design": {"dopant": "Sm", "codopant": "Ta", "share": 25}, "added_cations_1e14_per_cm2": {"Sm": 5.44, "Ta": 1.81}, "method": "Learned potentials made this structure. NEP89 quenched the two films, and PET-MAD relaxed them, and then, with every mass set to 25 u, melted the middle of the stack at 5000 K, held it at 3200 K for 4.5 ps, cooled it to 1400 K in 9 ps and then to 100 K, and relaxed it. r²SCAN in our DFT code at 500 eV (PAW, Γ point, dipole correction) then relaxed it for up to 12 steps, towards 0.12 eV/Å. Atoms tagged 0 stayed where the potentials put them, and those tagged 2 moved as one body. The undoped stacks' and crystalline oxides' values were calculated beforehand in our DFT code, with the same PAW files. A threshold shift is the vacuum step of a blank, which is the same stack with a layer of HfO₂, less this stack's. The learned potential is poor for open 4f shells, so it melted Y in place of Sm, and only the DFT relaxation tells the two apart. There Sm is trivalent, with its 4f electrons held in the core, so their levels are left out of the gap.", "check_against_measurements": "This method missed its check: for six elements, differences between mean shifts were 0.32 V off, where 0.25 was allowed and predicting no change gives 0.44. That supports a large change's direction, and not its size. The other quantities are unchecked. No measured shift was compared for Sm.", "limits": "There is no silicon channel, gate metal or fixed charge, and the layer was put at the interface by hand. The potentials have no explicit long-range electrostatics. PET-MAD's energies favour large dipoles more than r²SCAN's do, so it probably exaggerates differences between layers. The slab's free faces can set its gap. The melt's height is fixed by an assumed volume for each oxide, which the added thickness mostly repeats.", "note": "This is one small glass. Its step scatters from glass to glass by 0.6 to 1.2 V, depending on the layer, so only the mean of many is a prediction. A state's shares are as our DFT code divides it among the atoms, and another division would give other shares.", "caution": "Some of these results are doubtful; see the notes after them.", "zero_of_the_shifts": "The blank only adds HfO₂ to HfO₂, which should shift nothing, yet its vacuum step lies 0.26 ± 0.05 V from that of the stack with no layer, for an unknown cause. So the zero of these shifts is unsure by about that much, and those from the blank were mostly more negative than the measured ones.", "threshold_shift_of_all_cells_V": {"mean": -0.351, "standard_error": 0.07, "cells": 128, "mean_from_the_stack_with_no_layer": -0.087}, "r2SCAN": {"vacuum_step_hafnia_less_silica_eV": -1.288, "slab_gap_eV": 4.222, "highest_filled_state_shares": {"O": 0.95, "Si": 0.0, "Hf": 0.04, "Sm": 0.0, "Ta": 0.0}, "lowest_empty_state_shares": {"O": 0.36, "Si": 0.0, "Hf": 0.09, "Sm": 0.03, "Ta": 0.51}, "threshold_shift_V": 0.117, "largest_force_left_eV_per_angstrom": 0.106, "dopants": {"Sm": {"effective_coordination_number": 5.57, "oxygen_bond_angstrom": 2.31, "share_of_its_oxygens_on_Si": 0.31, "share_of_its_oxygens_on_Hf": 0.66}, "Ta": {"effective_coordination_number": 4.99, "oxygen_bond_angstrom": 1.939, "share_of_its_oxygens_on_Si": 0.0, "share_of_its_oxygens_on_Hf": 0.82}}, "Si_O_Si_bridges": 43, "oxygens_on_one_Si": 10, "O_O_bonds": 0}, "structure_from_the_learned_potentials": {"cell_angstrom": [10.5, 10.5, 29.0], "elements": "O O O O O Si Si O O O O O O O Si O O Si O O O Si Si Si Si O O Si O O O Si O Si O O O O O O O Si O O O Si O Si O O Si Si O O Si O Si O O Si Si O O O Si O Si O O Si O Si Hf Hf Hf Hf Hf O O O O Hf O O Hf O Hf Hf Hf O O O O Hf O Hf O O O O O O O O O O O O O O O Hf Hf O Hf O Hf O O O Hf O Hf O O O O Hf O Hf O Hf Hf Hf O O O O O O O O O Hf Sm O O O O O O O O Sm Sm Sm Ta O Sm O O Sm O Ta O O", "tags": "1110111100111110000111101000101100000110110110000100000100101100011000012121212121222121221112221112222122112112122122121111221111112122122122111111111111111111111111", "positions_angstrom": [[1.807, 0.012, 12.824], [2.184, 7.451, 10.05], [2.374, 4.834, 9.745], [6.349, 4.383, 5.508], [6.88, 8.945, 9.058], [2.821, 6.52, 15.079], [2.814, 6.118, 10.716], [4.432, 6.46, 10.744], [3.03, 7.819, 5.86], [0.044, 4.913, 8.238], [10.428, 0.418, 9.487], [8.294, 3.499, 12.03], [7.563, 9.906, 11.551], [6.359, 4.864, 11.097], [2.427, 0.496, 11.414], [4.617, 9.996, 6.028], [5.6, 1.878, 5.514], [1.66, 4.864, 8.294], [2.139, 3.711, 7.262], [2.151, 5.871, 12.126], [7.081, 7.403, 11.116], [7.015, 3.423, 11.08], [2.45, 8.75, 9.168], [7.954, 4.515, 5.772], [6.021, 6.315, 10.485], [3.749, 8.804, 8.209], [10.024, 2.492, 7.194], [2.183, 3.877, 5.641], [6.933, 2.836, 9.543], [4.959, 3.397, 7.587], [1.627, 1.812, 10.808], [9.348, 2.61, 12.923], [3.728, 3.622, 5.211], [8.817, 10.15, 5.908], [9.662, 0.844, 5.176], [1.021, 2.878, 5.046], [1.15, 9.013, 8.207], [6.055, 2.344, 11.934], [6.35, 6.357, 8.899], [2.187, 6.271, 7.699], [10.424, 3.553, 13.624], [4.426, 2.345, 11.509], [5.723, 0.973, 7.987], [9.301, 8.652, 9.784], [2.553, 9.94, 10.236], [6.803, 7.678, 8.059], [1.872, 5.429, 5.233], [10.202, 9.527, 8.69], [5.679, 7.827, 6.89], [3.985, 0.821, 11.848], [5.149, 3.364, 5.96], [10.038, 2.383, 5.566], [9.385, 9.998, 7.409], [8.171, 4.303, 7.387], [5.798, 0.552, 6.404], [4.418, 2.461, 9.895], [9.48, 3.697, 8.136], [8.848, 3.365, 5.026], [9.837, 1.546, 11.799], [4.233, 8.568, 6.695], [7.764, 8.771, 10.443], [9.742, 2.984, 9.618], [7.244, 10.468, 6.025], [8.555, 5.945, 5.255], [9.135, 7.288, 5.975], [3.646, 3.374, 12.365], [5.536, 2.408, 8.736], [8.223, 7.359, 7.334], [0.26, 7.228, 6.152], [1.817, 6.752, 6.188], [8.934, 8.699, 5.173], [0.029, 1.737, 10.355], [0.872, 1.329, 23.538], [7.638, 3.342, 18.081], [3.467, 3.08, 22.453], [10.383, 8.361, 19.899], [8.715, 6.579, 22.43], [3.849, 3.067, 20.438], [2.35, 4.828, 22.158], [8.959, 6.592, 20.336], [7.595, 4.83, 22.145], [2.013, 3.012, 17.778], [4.838, 3.084, 23.926], [7.28, 10.074, 23.963], [6.132, 1.328, 23.549], [8.891, 10.103, 20.203], [3.468, 6.581, 22.45], [2.532, 6.494, 18.552], [8.713, 10.079, 22.429], [2.024, 3.077, 23.974], [2.868, 8.007, 14.448], [3.608, 4.635, 18.346], [3.713, 10.138, 20.29], [6.132, 4.829, 23.546], [10.082, 3.079, 23.905], [0.876, 4.827, 23.54], [8.67, 3.335, 16.345], [6.191, 6.536, 20.22], [8.59, 1.622, 14.003], [4.877, 1.336, 21.968], [4.877, 8.33, 21.966], [7.281, 6.58, 23.961], [2.023, 6.58, 23.967], [0.983, 6.632, 19.933], [7.596, 8.329, 22.142], [10.124, 1.333, 21.948], [6.218, 2.969, 19.567], [8.99, 3.168, 20.211], [10.125, 8.333, 21.95], [0.921, 8.296, 17.818], [6.067, 2.897, 16.707], [6.134, 8.327, 23.545], [7.564, 6.626, 18.827], [7.28, 3.08, 23.963], [0.876, 8.33, 23.538], [3.697, 6.437, 20.267], [3.465, 10.082, 22.449], [4.836, 10.082, 23.921], [8.955, 8.269, 18.39], [2.022, 10.08, 23.97], [2.227, 9.803, 14.606], [1.35, 5.853, 14.945], [4.934, 1.337, 19.845], [6.224, 10.119, 20.116], [10.083, 6.58, 23.904], [4.836, 6.581, 23.926], [0.97, 3.067, 19.633], [5.04, 8.368, 19.876], [3.574, 8.263, 18.52], [5.009, 4.691, 19.878], [6.338, 5.148, 18.048], [10.339, 4.807, 19.787], [8.713, 3.08, 22.43], [10.188, 1.375, 19.74], [2.349, 1.332, 22.155], [10.124, 4.828, 21.952], [8.577, 1.436, 18.299], [2.351, 8.333, 22.157], [4.875, 4.834, 21.967], [3.552, 2.918, 16.121], [10.08, 10.085, 23.903], [7.596, 1.329, 22.152], [0.752, 1.183, 17.925], [7.539, 10.043, 18.569], [2.416, 10.115, 18.381], [3.203, 0.101, 16.124], [6.452, 8.266, 18.312], [0.889, 10.08, 19.973], [3.288, 6.538, 16.631], [5.509, 0.751, 14.839], [5.83, 0.57, 17.847], [0.428, 9.753, 15.418], [8.56, 9.947, 16.565], [10.207, 4.889, 16.088], [9.719, 1.486, 16.137], [4.762, 4.716, 16.395], [9.898, 8.584, 16.61], [3.543, 1.573, 18.294], [6.865, 0.611, 13.151], [0.888, 3.013, 16.147], [9.327, 7.03, 15.895], [2.07, 4.264, 13.436], [8.914, 5.038, 18.287], [4.801, 1.421, 16.426], [3.863, 5.422, 14.482], [1.062, 4.999, 17.94]]}, "structure_after_r2SCAN": {"cell_angstrom": [10.5, 10.5, 29.0], "elements": "O O O O O Si Si O O O O O O O Si O O Si O O O Si Si Si Si O O Si O O O Si O Si O O O O O O O Si O O O Si O Si O O Si Si O O Si O Si O O Si Si O O O Si O Si O O Si O Si Hf Hf Hf Hf Hf O O O O Hf O O Hf O Hf Hf Hf O O O O Hf O Hf O O O O O O O O O O O O O O O Hf Hf O Hf O Hf O O O Hf O Hf O O O O Hf O Hf O Hf Hf Hf O O O O O O O O O Hf Sm O O O O O O O O Sm Sm Sm Ta O Sm O O Sm O Ta O O", "tags": "1110111100111110000111101000101100000110110110000100000100101100011000012121212121222121221112221112222122112112122122121111221111112122122122111111111111111111111111", "positions_angstrom": [[1.722, 0.086, 12.801], [2.18, 7.46, 10.044], [2.39, 4.835, 9.732], [6.349, 4.383, 5.508], [6.881, 8.955, 9.034], [2.486, 6.614, 15.03], [2.779, 6.117, 10.726], [4.398, 6.479, 10.795], [3.03, 7.819, 5.86], [0.044, 4.913, 8.238], [10.422, 0.414, 9.497], [8.267, 3.523, 11.958], [7.537, 9.92, 11.496], [6.328, 4.889, 11.081], [2.39, 0.529, 11.404], [4.617, 9.996, 6.028], [5.6, 1.878, 5.514], [1.66, 4.864, 8.294], [2.139, 3.711, 7.262], [2.021, 5.863, 12.085], [7.06, 7.417, 11.1], [6.968, 3.447, 11.049], [2.449, 8.76, 9.17], [7.954, 4.515, 5.772], [5.98, 6.341, 10.487], [3.749, 8.804, 8.209], [10.024, 2.492, 7.194], [2.183, 3.877, 5.641], [6.9, 2.848, 9.524], [4.959, 3.397, 7.587], [1.592, 1.843, 10.799], [9.172, 2.543, 12.898], [3.728, 3.622, 5.211], [8.817, 10.15, 5.908], [9.662, 0.844, 5.176], [1.021, 2.878, 5.046], [1.15, 9.013, 8.207], [5.993, 2.396, 11.903], [6.309, 6.374, 8.901], [2.187, 6.271, 7.699], [10.201, 3.403, 13.755], [4.374, 2.406, 11.474], [5.723, 0.973, 7.987], [9.302, 8.639, 9.773], [2.558, 9.953, 10.248], [6.803, 7.678, 8.059], [1.872, 5.429, 5.233], [10.202, 9.527, 8.69], [5.679, 7.827, 6.89], [3.944, 0.878, 11.861], [5.149, 3.364, 5.96], [10.038, 2.383, 5.566], [9.385, 9.998, 7.409], [8.171, 4.303, 7.387], [5.798, 0.552, 6.404], [4.375, 2.44, 9.861], [9.48, 3.697, 8.136], [8.848, 3.365, 5.026], [9.803, 1.533, 11.803], [4.233, 8.568, 6.695], [7.763, 8.774, 10.417], [9.715, 2.98, 9.614], [7.244, 10.468, 6.025], [8.555, 5.945, 5.255], [9.135, 7.288, 5.975], [3.611, 3.461, 12.305], [5.518, 2.403, 8.726], [8.223, 7.359, 7.334], [0.26, 7.228, 6.152], [1.817, 6.752, 6.188], [8.934, 8.699, 5.173], [-0.01, 1.737, 10.359], [0.492, 1.416, 23.556], [7.324, 3.422, 18.157], [3.087, 3.166, 22.472], [10.018, 8.439, 19.923], [8.335, 6.666, 22.448], [3.47, 3.157, 20.443], [1.97, 4.915, 22.176], [8.6, 6.688, 20.363], [7.215, 4.917, 22.164], [1.683, 3.135, 17.862], [4.458, 3.17, 23.945], [6.9, 10.16, 23.982], [5.752, 1.414, 23.568], [8.52, 10.183, 20.228], [3.088, 6.668, 22.469], [2.17, 6.575, 18.566], [8.333, 10.166, 22.447], [1.644, 3.164, 23.993], [2.596, 8.112, 14.43], [3.277, 4.732, 18.343], [3.358, 10.219, 20.296], [5.752, 4.916, 23.565], [9.702, 3.166, 23.923], [0.496, 4.914, 23.558], [8.289, 3.424, 16.368], [5.834, 6.632, 20.265], [8.292, 1.581, 13.891], [4.497, 1.422, 21.986], [4.497, 8.416, 21.985], [6.901, 6.666, 23.979], [1.642, 6.666, 23.985], [0.633, 6.725, 19.976], [7.216, 8.415, 22.161], [9.744, 1.419, 21.967], [5.856, 3.042, 19.605], [8.61, 3.267, 20.202], [9.745, 8.42, 21.968], [0.553, 8.325, 17.834], [5.751, 2.938, 16.794], [5.754, 8.414, 23.563], [7.208, 6.718, 18.875], [6.9, 3.167, 23.981], [0.496, 8.417, 23.556], [3.327, 6.507, 20.289], [3.085, 10.169, 22.468], [4.456, 10.169, 23.94], [8.597, 8.361, 18.409], [1.641, 10.167, 23.989], [1.907, 9.873, 14.615], [1.038, 5.936, 14.819], [4.581, 1.428, 19.863], [5.877, 10.211, 20.154], [9.703, 6.667, 23.923], [4.456, 6.668, 23.945], [0.599, 3.169, 19.689], [4.693, 8.458, 19.902], [3.273, 8.298, 18.515], [4.648, 4.774, 19.903], [6.018, 5.213, 18.139], [9.988, 4.913, 19.814], [8.333, 3.167, 22.448], [9.823, 1.453, 19.76], [1.969, 1.418, 22.173], [9.744, 4.914, 21.97], [8.219, 1.504, 18.324], [1.971, 8.42, 22.175], [4.495, 4.921, 21.985], [3.254, 3.012, 16.04], [9.7, 10.172, 23.922], [7.216, 1.416, 22.17], [0.4, 1.314, 17.982], [7.174, 10.133, 18.594], [2.069, 10.188, 18.351], [2.862, 0.199, 16.095], [6.102, 8.35, 18.349], [0.508, 10.16, 20.0], [2.848, 6.612, 16.608], [5.211, 0.796, 14.9], [5.432, 0.611, 17.891], [0.112, 9.793, 15.425], [8.197, 10.021, 16.57], [9.857, 5.008, 16.061], [9.409, 1.573, 16.091], [4.504, 4.839, 16.367], [9.527, 8.666, 16.624], [3.215, 1.716, 18.279], [6.528, 0.499, 13.112], [0.627, 3.126, 16.214], [8.931, 7.161, 15.852], [1.902, 4.203, 13.449], [8.582, 5.146, 18.306], [4.469, 1.52, 16.438], [3.589, 5.578, 14.439], [0.715, 5.094, 17.997]]}, "notes_on_the_results": {"known_limit": "Where our DFT code holds a lanthanide's 4f shell in the core, it uses pslibrary's PAW files with an added f projector. That projector was set by agreement with VASP, so a repeat in VASP isn't wholly independent. "}, "run_times": ["melt and quench of 2 cells with the learned potential PET-MAD, 64 runs (166 atoms): 3,091 to 5,809 s each on 4 vCPUs (AMD EPYC, Intel Xeon).", "r²SCAN relaxation in our DFT code, 128 runs (166 atoms): 147 to 1,119 s each on 16 vCPUs (AMD EPYC, Intel Xeon).", "HSE06 single point in our DFT code, 4 runs (166 atoms): 480 to 665 s each on 16 vCPUs (AMD EPYC)."]}